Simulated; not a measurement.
{"formula": "CuAl", "space_group": "C2/m", "property": "surface energy and work function", "of": {"face": "(0 1 0)", "termination": "CuAl, with CuAl at 2.03 Å beneath it as cut"}, "method": {"name": "r²SCAN on a slab", "program": "dft", "known_error": "In our r²SCAN tests, work functions were 0.2 eV too low on average and up to 0.7 (37 faces of 16 crystals), and five elements' mean surface energies within 21% of measurement; compounds' are untested."}, "notes": ["The surface stress is rough: in our test on one face of a metal, it went from 0.8 to 1.9 N/m with the mesh and the thickness.", "The cut breaks 29.7 Cu–Al (2.50 to 2.64 Å), 8.9 Al–Al (2.85 to 2.87 Å) and 5.9 Cu–Cu (2.62 Å) bonds per nm², for the two new faces together.", "The slab is bare and stoichiometric. A learned potential (PET-OMat) chose its cut and starting positions, from which r²SCAN relaxed it. A reconstruction may have been missed, and no other thickness was tried."], "values": {"surface_energy_J_per_m2": 1.4, "work_function_eV": 4.74, "tensile_surface_stress_averaged_over_directions_N_per_m": 2.7, "outer_atoms_move_out_from_slab_middle_A": {"Al": {"least": -0.02, "greatest": 0.11}, "Cu": 0.0}}, "structure": {"cell": {"a": 11.996, "b": 4.06, "c": 6.862, "beta": 124.99}, "sites": [["Cu", "2a", 0, 0, 0], ["Cu", "4i", 0.1085, 0, 0.4454], ["Cu", "4i", 0.2578, 0, 0.2753], ["Al", "2d", 0, 0.5, 0.5], ["Al", "4i", 0.1557, 0, 0.8499], ["Al", "4i", 0.3771, 0, 0.7584]], "relaxed_in": "r²SCAN", "starting_structure": "a measured one from the Crystallography Open Database", "slab": {"atoms": 60, "thickness_A": 12.2, "surface_cell": {"a": 6.86, "b": 9.83, "gamma": 90.1}}}, "ground_state": {"method": "r²SCAN", "program": "dft", "energy_above_hull_meV_per_atom": 0, "magnetic_order": "none"}, "run_times": {"this_property": ["The learned potential PET-OMat, first guess at the structure, which DFT may not use (10 atoms): 9 s on 4 vCPUs (Intel Xeon).", "The learned potential PET-OMat, screening and relaxations of candidate slabs, 3 runs (at most 112 atoms): from 36 s (1 face) to 3.2 min (16 faces) on 16 vCPUs, summing to 4.5 min.", "r²SCAN relaxation in a fixed cell, 3 runs (60 atoms, cell with vacuum, 4 steps): from 5.8 min (24 k-points) to 11 min (25 k-points) on 16 vCPUs (AMD EPYC), summing to 23 min.", "r²SCAN single point, 6 runs: from 53 s (10 atoms, 1,617 k-points) to 7.9 min (60 atoms, 49 k-points, cell with vacuum) on 16 vCPUs, summing to 17 min.", "Together these used 12 vCPU-hours.", "These runs were for 3 cuts of its faces together."]}}